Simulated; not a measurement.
{"formula": "SrPd2Cu3", "space_group": "P6/mmm", "property": "optical response and colour of a metal", "method": {"name": "r²SCAN", "program": "dft", "known_error": "In our tests on 21 metals, its reflectance near 633 nm missed the measured one by 4 percentage points in the median, but by 19 to 28 in copper, TiN and AuAl₂, and in an earlier test by 38 in VN."}, "notes": ["The spectrum is that of independent particles, without local fields or spin–orbit coupling. The free electrons' damping isn't calculated, but taken as 0.1 eV. The transitions between bands are smeared by 0.1 eV, and their lifetimes, which would smooth peaks and dips, are left out.", "A reflectance is a flat surface's at normal incidence, and the colour is that of its mirror reflection in daylight. They and ε are means over polarisations. The film is free-standing and has that mean ε, and the sunlight is AM1.5G. The sphere is far smaller than the wavelength, and a value for a range is a mean over photon energy. The dip is the lowest clear local minimum from 390 to 750 nm, and its place is only rough.", "r²SCAN puts the filled d bands of Cu too high, so any transitions from them begin too low, in a true metal by some tenths of an eV.", "The lowest plasmon is taken as the first energy at which ε₁ rises through zero with an ε₂ under 2, or under 5 if that zero is sharp."], "structure": {"cell": {"a": 5.256, "c": 4.203}, "sites": [["Sr", "1a", 0, 0, 0], ["Pd", "2c", "1/3", "2/3", 0], ["Cu", "3g", 0.5, 0, 0.5]], "relaxed_in": "r²SCAN", "starting_structure": "a calculated one from the Open Quantum Materials Database"}, "values": {"unscreened_plasma_energy_of_free_electrons_eV": 5.13, "polarisation_of_plasmon_and_onset": "none, as they are those of the mean ε", "lowest_plasmon_eV": null, "interband_onset_eV": null, "reflectance_percent": {"450 nm": 46, "550 nm": 50, "633 nm": 56, "650 nm": 56}, "permittivity_at_633_nm": {"ε1": -5.3, "ε2": 12}, "dip_in_reflectance": {"wavelength_nm": 440, "reflectance_percent": 45}, "interband_ε2": {"0.5 eV": 18, "0.75 eV": 33, "1 eV": 23, "1.25 eV": 29, "1.5 eV": 20, "2 eV": 12, "3 eV": 10, "5 eV": 4.7}, "plasmonic_quality_−ε1/ε2_at_633_nm": 0.43, "colour_CIELAB": {"L*": 77, "a*": 3, "b*": 4, "C*": 5}, "sunlight_absorbed_by_an_opaque_piece_percent": 40, "daylight_through_a_10_nm_film_percent": 36, "width_of_hyperbolic_range_eV": 0.0, "absorption_of_a_small_sphere_in_water_um2_per_um3": {"400 to 700 nm": 22, "700 to 1350 nm": 7.0}, "mean_interband_ε2_from_800_to_2500_nm": 25}, "ground_state": {"method": "r²SCAN", "program": "dft", "energy_above_hull_meV_per_atom": 28, "magnetic_order": "none"}, "notes_on_the_results": {"notes": ["The free electrons' plasma energy is 5.13 eV (5.1 across c and 5.2 along c). The mean ε₁ first rises through zero at 7.51 eV, but with an ε₂ of 2.0 that is too damped to count as a plasmon. With such a loss a zero counts only if its width is under a fifth of its energy, and this one's width is 4.82 eV. The mean ε has no plasmon up to 24 eV. By axis, the lowest plasmons are: none under 8 eV (a zero at 2.48 eV is too damped) across c and 7.12 eV (a zero at 0.72 eV is too damped) along c.", "Up to 8 eV, the mean ε₂ of the transitions between bands has local peaks of 33 at 0.8 eV and 29 at 1.2 eV. It is already over 1 at 0.3 eV, the lowest energy that is looked at, so no onset is given.", "At 633 nm, by axis, ε is −1.4 + 12i across c and −13 + 13i along c. Depending on the polarisation, it reflects 48% across c and 72% along c, a contrast of 24 points.", "The absorption of a small sphere of it in water has no strong, clear peak between 0.5 and 5 eV, but rises to 106 μm² per μm³ by 5 eV. The sphere's plasmon needs ε₁ near −3.5 and a small ε₂.", "From 7.13 eV to 8 eV, the highest that is looked at, ε₁ is negative for one polarisation and positive for another, and that is the widest of several such stretches. But to count as hyperbolic it has to be larger in size than ε₂ in both, and no such range is 0.05 eV wide. Within that stretch it comes nearest at 7.26 eV, where ε is −0.54 + 2.7i across c and 0.22 + 1.0i along c."]}, "run_times": {"this_property": ["r²SCAN single point with independent-particle optics (6 atoms, 640 k-points, 99 bands, k·p interpolation between the k-points): 54 s on 4 vCPUs (AMD EPYC)."]}}